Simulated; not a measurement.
{"formula": "NaTlGeCl4", "space_group": "P2_1/m", "property": "relaxed structure and formation energy", "method": {"name": "r²SCAN+rVV10", "program": "our DFT code", "known_error": "On layered crystals in our tests, it missed measured formation enthalpies by 0.08 eV per atom and volumes by 1.9% on average. Its competing phases and elements may have used any of our builds. Put on one zero, their energies agreed within 0.13 meV per atom in nine of ten, but about one magnetic run in fifty ended in another state."}, "notes": ["DFT took every step of the relaxation. No distortion of lower symmetry was looked for, except any that an order of spins or orbitals brings, so the crystal may be unstable against one.", "The values with spin–orbit coupling rest on a further run, with no atom moved. All the others leave it out. In our tests on six compounds, our DFT code and VASP differed by 0.01 eV per atom on average in the coupling's effect on the formation energy.", "The hull is built from a list of measured and predicted phases of these elements, in the same method. Most of those were relaxed by a learned potential and then loosely by DFT, which in a few left the potential's cell as it was.", "Without spin–orbit coupling, which lowers free atoms of Tl, Pb, Bi and Po, the cohesive energy is too high.", "A label such as Cl1 counts that element's sites, in the structure's order.", "The formation energy is relative to bcc Na, hcp Tl, diamond Ge and Cl₂ molecules.", "Our list of phases has no other structure of this formula, so none was compared.", "Without spin–orbit coupling, the gap in r²SCAN+rVV10 of a halide of Tl or Pb is typically about 10% too narrow.", "With spin–orbit coupling a gap in r²SCAN+rVV10 is usually too narrow, so it needn't be nearer the real one than the gap without."], "caution": "Some of these results are doubtful; see the notes after them.", "values": {"formation_energy_eV_per_atom": -1.298, "energy_above_hull_meV_per_atom": 102, "cohesive_energy_eV_per_atom": 3.13, "band_gap_eV": 3.61, "gap_is_direct": false, "least_direct_gap_eV": 3.65, "density_g_per_cm3": 3.71, "volume_Å3_per_atom": 28.22, "magnetic_order": "none", "formation_energy_with_spin_orbit_eV_per_atom": -1.274, "band_gap_with_spin_orbit_eV": 3.45, "least_direct_gap_with_spin_orbit_eV": 3.49, "dimensions_of_bonding": 2, "is_polar": false, "nearest_neighbours_Å": {"Ge–Cl": 2.32, "Na–Cl": 2.71, "Tl–Cl": 2.79}, "neighbours": {"Na": "7 Cl (5 at 2.71 to 2.88 and 2 at 3.50 Å) [1 more Cl at 3.72 Å]", "Tl": "2 Cl at 2.79 and 3.07 Å (100° apart) [4 more Cl at 3.42 to 3.51 Å]", "Ge": "3 Cl (1 at 2.32 and 2 at 2.37 Å) [GeCl₃ trigonal pyramid]", "Cl1": "1 Na at 2.71 Å and 1 Tl at 2.79 Å", "Cl2": "1 Ge at 2.32 Å, 1 Tl at 3.07 Å (Ge–Cl–Tl 149°) and 2 Na at 3.50 Å", "Cl3": "1 Ge at 2.37 Å and 2 Na at 2.84 and 2.88 Å"}, "shortest_distances_of_other_pairs_Å": {"Na–Ge": 3.78, "Tl–Ge": 3.95, "Na–Tl": 3.98}, "lowest_mixture_of_other_formulas": [{"formula": "TlGeCl3", "space_group": "P2_1/m", "share_of_atoms": 0.714, "formation_energy_eV_per_atom": -1.101, "structure_is_from": "Alexandria"}, {"formula": "NaCl", "space_group": "Fm-3m", "share_of_atoms": 0.286, "formation_energy_eV_per_atom": -2.147, "structure_is_from": "the Materials Project"}], "energy_above_that_mixture_meV_per_atom": 102, "lower_form_from_a_second_start": {"space_group": "P2_1/m", "cell": {"a": 8.819, "b": 6.531, "c": 10.046, "beta": 140.37}, "sites": [["Na", "2e", -0.1787, 0.25, 0.4487], ["Tl", "2e", 0.726, 0.25, 0.7763], ["Ge", "2e", 0.3612, 0.25, -0.0274], ["Cl", "2e", 0.4095, 0.25, 0.3061], ["Cl", "2e", 0.7083, 0.75, 0.3143], ["Cl", "4f", 0.0827, 0.5026, 0.8088]]}}, "structure": {"cell": {"a": 8.577, "b": 6.571, "c": 8.977, "beta": 128.65}, "sites": [["Na", "2e", 0.1115, 0.25, 0.4497], ["Tl", "2e", 0.7456, 0.25, 0.8825], ["Ge", "2e", 0.5594, 0.25, 0.2098], ["Cl", "2e", 0.1567, 0.25, 0.177], ["Cl", "2e", 0.7416, 0.25, 0.5386], ["Cl", "4f", 0.232, 0.4971, 0.7712]], "relaxed_in": "r²SCAN+rVV10", "before_relaxation": {"source": "a calculated one from the Alexandria database", "space_group": "P2_1/m", "cell": {"a": 8.29, "b": 6.791, "c": 8.937, "beta": 108.1}, "sites": [["Na", "2e", 0.111, 0.25, 0.4184], ["Tl", "2e", 0.807, 0.25, 0.9587], ["Ge", "2e", 0.6058, 0.25, 0.3106], ["Cl", "2e", 0.1604, 0.25, 0.132], ["Cl", "2e", 0.6448, 0.25, 0.5795], ["Cl", "4f", 0.1899, 0.5016, 0.688]]}}, "notes_on_the_results": {"notes": ["The crystal's relaxation moved far from the starting structure.", "Through its 7 Cl, Na shares edges with 2 Na and 3 Ge, and corners with 2 Na. Through its 3 Cl, Ge shares edges with 3 Na. That count leaves out Tl.", "The strongest bonds, judged by their lengths, form layers, and the shortest contact between those is Ge–Cl at 3.28 Å.", "Started from a learned potential's guess instead, DFT relaxes the crystal into another form, with space group P2_1/m and 26.36 Å³ per atom, which is 33 meV per atom lower, and which the energy above the hull doesn't count.", "Neighbours in that form: Na has 6 Cl (4 at 2.69 to 2.88 and 2 at 3.38 Å) and 1 Ge at 3.07 Å [2 more Cl at 3.66 Å]. Tl has 8 Cl at 3.13 to 3.46 Å [1 more Cl at 3.90 Å]. Ge has 4 Cl (2 at 2.29, 1 at 2.44 and 1 at 3.03 Å) [GeCl₃ trigonal pyramid]. Cl1 has 1 Na at 2.69 Å, 1 Ge at 3.03 Å and 3 Tl (1 at 3.13 and 2 at 3.35 Å). Cl2 has 1 Ge at 2.44 Å, 3 Na (1 at 2.77 and 2 at 3.38 Å) and 1 Tl at 3.18 Å. Cl3 has 1 Ge at 2.29 Å, 1 Na at 2.88 Å and 2 Tl at 3.34 and 3.46 Å. The shortest Ge–Ge distance is 3.86 Å and Na–Tl 3.97 Å.", "The other values and the later notes are of the crystal, and not of that form.", "No moments survive from a start with parallel spins.", "The band gap is indirect, from a point near k = (0.52, 0.35, −0.16) to a point near k = (0.5, 0.27, −0.5). The least direct gap lies at a point near k = (0.53, 0.24, −0.36). Here k is in the reciprocal axes of the conventional cell."]}, "run_times": {"relaxation_and_ground_state": ["The learned potential PET-MAD, first guess at the structure, which DFT may not use (14 atoms): 13 s on 4 vCPUs (Intel Xeon).", "Our DFT code, r²SCAN+rVV10 single point, 3 runs (14 atoms): from 8 s (3×3×3 k-mesh) to 33 s (24 k-points, spin-polarised) on 4 vCPUs (Intel Xeon), summing to 71 s.", "Our DFT code, r²SCAN+rVV10 relaxation, 6 runs (14 atoms): from 11 s (24 k-points, 5 steps) to 25 s (18 k-points, 15 steps) on 16 vCPUs (Intel Xeon), summing to 87 s.", "Our DFT code, r²SCAN+rVV10 single point with band energies, 3 runs (14 atoms, 24 k-points): from 10 s (bands at 34 k-points) to 25 s (bands at 86 k-points) on 16 vCPUs (Intel Xeon), summing to 51 s.", "Our DFT code, r²SCAN+rVV10+SOC single point with band energies, 2 runs (14 atoms, 3×3×3 k-mesh): 16 s (with a search for the band edges over many further k-points) and 19 s (bands at 17 k-points) on 16 vCPUs (Intel Xeon).", "Together these used 52 vCPU-minutes."]}}